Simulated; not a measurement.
{"formula": "Rb3Ti2Cl9", "space_group": "Cmc2_1", "property": "orbital make-up of the electronic states", "method": {"name": "r²SCAN+U+rVV10 (U = 1.4 eV on Ti), with Löwdin's projections of the states", "program": "our DFT code", "known_error": "In our tests on eleven compounds of Cr to Ni, VASP's U, which acts on other orbitals than our DFT code's, gave the d states 1 to 9 points more of the valence edge, in one made the lowest empty state another band's, and moved the d states' centre up by up to 0.4 eV and the anion's p down by up to 0.6 in the five where those were compared, while another choice of orbitals often changes a share by 10 to 60% of itself."}, "notes": ["Our DFT code projects the states on free atoms' orbitals, made orthogonal by Löwdin's method, and our own script averages over energy, so counts and shares are approximate.", "A shell's centre is the mean energy of the middle 80% of its filled states, over all its element's atoms, and its marks are the means around their 10% and 90% points. Its count includes its share of the bonds, so a formally empty shell has one too.", "Energies are from the valence-band top, and states are counted down to −17 eV. A shell may have gaps between its marks, so its centre is a mean and needn't be a level. Weight in a distant band can pull a mark far out, and the centre too.", "The U lowers the filled states of the shell that it acts on and raises the empty ones, so these figures depend on its size.", "The shares of the highest filled and the lowest empty state are means over any states that are degenerate with them. Those within 0.3 eV can differ, since a flatter band nearby can outweigh that state.", "The rest of the states lies in shells that aren't named, such as most elements' outer s, or in no orbital, as between the atoms. Most metals' empty p shells aren't projected on, so their neighbours' counts and shares take in part of that weight.", "These states are calculated without spin–orbit coupling, which would split Rb 4p.", "The remaining notes are on the crystal's structure and ground state.", "In our tests on five chlorides and bromides, the gap in r²SCAN with a U was up to 1.5 eV too narrow.", "r²SCAN+U+rVV10 can choose the wrong magnetic order, or give one to a crystal that really has none.", "A U can give moments to a compound with one d electron that really has none, as it does the metal SrVO₃, and VO₂, whose ions really pair.", "With a U, an order of the d orbitals can distort a crystal far more than it really does."], "caution": "The crystal's structure or ground state is in some doubt; see the notes after the results.", "structure": {"cell": {"a": 6.972, "b": 12.233, "c": 17.652}, "sites": [["Rb", "4a", 0, 0.0071, 0], ["Rb", "4a", 0, 0.3246, 0.3247], ["Rb", "4a", 0, 0.3365, 0.6774], ["Ti", "4a", 0, 0.3373, 0.0951], ["Ti", "4a", 0, 0.3428, 0.9085], ["Cl", "4a", 0, 0.1707, 0.1634], ["Cl", "4a", 0, 0.1785, 0.838], ["Cl", "4a", 0, 0.4986, 0.0048], ["Cl", "8b", 0.2375, 0.2592, 0.0004], ["Cl", "8b", 0.245, 0.4253, 0.8386], ["Cl", "8b", 0.2481, 0.0867, 0.6632]], "relaxed_in": "r²SCAN+U+rVV10 (U = 1.4 eV on Ti)", "starting_structure": "a calculated one from the Materials Cloud three-dimensional crystals database, as copied in the data set Massive Atomic Diversity"}, "values": {"filled_shells": {"Rb 4p": {"electrons_per_atom": 6.0, "centre_eV": -10.39, "lower_mark_eV": -10.5, "upper_mark_eV": -10.3}, "Ti 3d": {"electrons_per_atom": 2.4, "centre_eV": null, "lower_mark_eV": null, "upper_mark_eV": -0.1}, "Cl 3p": {"electrons_per_atom": 5.5, "centre_eV": -3.28, "lower_mark_eV": -4.6, "upper_mark_eV": -2.1}}, "shares_within_0.3_eV_of_the_valence_band_top_percent": {"Ti 3d": 74, "Cl 3p": 24, "the rest": 2}, "shares_within_0.3_eV_of_the_conduction_band_bottom_percent": {"Ti 3d": 86, "Cl 3p": 12, "the rest": 3}, "shares_of_the_highest_filled_state_percent": {"Ti 3d": 73, "Cl 3p": 26, "the rest": 1}, "shares_of_the_lowest_empty_state_percent": {"Ti 3d": 84, "Cl 3p": 11, "the rest": 4}, "other_spins_edge_below_the_valence_band_top_eV": 1.79, "other_spins_edge_above_the_conduction_band_bottom_eV": 0.47, "top_and_bottom_have_opposite_spins": false}, "ground_state": {"method": "r²SCAN+U+rVV10", "program": "our DFT code", "energy_above_hull_meV_per_atom": 0, "magnetic_order": "ferromagnetic", "kind_of_order_is_decided_in_this_method": false}, "notes_on_the_results": {"notes": ["Part of Ti 3d lies far down, among the s bands, which pull its lower mark down to −7.7 eV, and can pull its centre too, which comes out at −2.78 eV, so neither is given as a value.", "The highest energy at which Rb 4p holds most of the states is −10.27 eV, and the next band begins 4.55 eV above that.", "The remaining notes are on the crystal's structure and ground state.", "The crystal's relaxation began in space group P6_3/mmc with 28 atoms in the primitive cell, and didn't keep that symmetry.", "The magnetic order is undecided, since the lowest states are too close to rank with confidence.", "The gap depends on the order: in r²SCAN+U+rVV10 and on the same k-points, another state, with opposed spins and no net moment, has a gap that is 0.05 eV wider.", "The electrons with a U may settle in several states, and this is the lowest that a search found in this cell."]}, "run_times": {"this_property": ["Our DFT code, r²SCAN+U+rVV10 single point with density of states (28 atoms, 48 k-points, 324-point k-mesh for the density of states, spin-polarised): 6.3 min on 16 vCPUs (AMD EPYC)."]}}